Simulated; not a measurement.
{"formula": "GaPoBr", "space_group": "P2_1/c", "property": "point defect", "of": {"defect": "Ni on Ga's site"}, "method": {"name": "r²SCAN+rVV10 supercell at one k-point, searched from several starting structures in PBEsol, corrected for its size, and set against HSE06's band edges", "program": "VASP 6.6.1, with our DFT code for the band edges and the permittivity, and pydefect 0.10.1 for the correction", "known_error": "Twenty-nine levels of Ti to Cu, nearly all in tetrahedral semiconductors, were 0.2 eV from measured ones on average, but both in gaps of over 3.5 eV were 0.8 too high; formation energies were 0.5 eV off for Schottky and Frenkel pairs, nearly all in halides, and a like calculation of neutral oxygen vacancies was 0.8 eV off."}, "notes": ["Charges from +3 to −3 were calculated, in a supercell of 48 atoms whose images lie 11.0 Å apart. There, at one mean-value k-point, away from Γ, VASP relaxed 39 defect structures with PBEsol, and then, with r²SCAN+rVV10, the best at each charge that the defect held. A relaxation stops, often at its first step in the second functional, once it is predicted to gain under 4 meV more in the first or 8 meV in the second, and that gain is counted. One that runs out of steps may have up to 50 meV left. The size correction (after Kumagai and Oba) uses a static permittivity of 6.0 to 12.3 by axis.", "Br₂ is taken as no richer than at 1000 K and 1 bar, and all else is at 0 K.", "The remaining notes are on the crystal's structure and ground state.", "Nearly all the compounds of Po from which the hull is built are copies of like elements' compounds, so a missing competing phase is likelier than usual.", "Without spin–orbit coupling, the gap in r²SCAN+rVV10 of a compound of Pb, Bi or Po can be far wider than the real one, as it is in PbTe and Bi₂Te₃.", "With spin–orbit coupling a gap in r²SCAN+rVV10 is usually too narrow, so it needn't be nearer the real one than the gap without."], "caution": "Some of these results are doubtful; see the notes after them.", "values": {"host_band_gap_eV": 2.19, "stable_charges": [1, 0, -1, -2], "further_charges_may_be_stable": true, "transition_levels": [{"charges": "+1/0", "above_valence_band_eV": 0.16, "below_conduction_band_eV": 2.04}, {"charges": "0/-1", "above_valence_band_eV": 0.71, "below_conduction_band_eV": 1.48}, {"charges": "-1/-2", "above_valence_band_eV": 2.19, "below_conduction_band_eV": 0.0}], "formation_energy_with_fermi_level_at_valence_band_top_eV": {"+2": 1.68, "+1": 1.47, "0": 1.63, "-1": 2.34, "-2": 4.53, "-3": 7.29}, "formation_energy_with_fermi_level_in_mid_gap_eV": 1.24, "growth_for_these_energies": {"favours_the_defect": "most", "chemical_potentials_from_elements_at_0_K_eV": {"Ni": -0.24, "Ga": -0.59}, "in_equilibrium_with": ["Br₂ gas at 1000 K and 1 bar", "solid Ni₁₃Ga₉ from the Materials Project", "solid NiPo₂ (structure by analogy)"]}, "unpaired_electrons": {"+1": null, "0": null, "-1": 2, "-2": 1}, "capture_of_a_carrier": {"charge_before": 0, "captures": "electron", "zero_phonon_line_eV": 1.48, "relaxation_energy_eV": 0.42, "mean_phonon_energy_meV": 14, "huang_rhys_factor": 29.9, "classical_barrier_to_nonradiative_capture_eV": 0.67, "emission_peak_if_radiative_eV": 1.06, "emission_width_at_300_K_eV": 0.35}}, "structure": {"cell": {"a": 7.424, "b": 7.317, "c": 8.154, "beta": 117.71}, "sites": [["Ga", "4e", 0.0341, 0.1999, 0.3983], ["Po", "4e", 0.2063, 0.6379, 0.9322], ["Br", "4e", 0.3195, 0.1153, 0.0833]], "relaxed_in": "r²SCAN+rVV10", "starting_structure": "a guess, made by putting other elements into another crystal's structure, with its cell estimated from like compounds, by learned potentials and a fit to DFT's volumes"}, "ground_state": {"method": "r²SCAN+rVV10", "program": "our DFT code", "energy_above_hull_meV_per_atom": 20, "magnetic_order": "none"}, "notes_on_the_results": {"notes": ["Aligned by the mean electrostatic potential, HSE06's valence-band top lies 0.22 eV below r²SCAN+rVV10's, and its conduction-band bottom 0.18 eV above r²SCAN+rVV10's, whose gap is 1.79 eV with the supercell's settings. These values leave out spin–orbit coupling, which narrows the ground state's gap by 0.56 eV. Unless it is said below, a deep level stays put while those edges move, so its depth changes by that edge's shift.", "At a charge of −1, with two unpaired electrons and 77% of the atoms' spin on one Ni, it has 1 Br at 2.30 Å and 3 Po at 2.67 Å, where Ga had 1 Br at 2.37 Å and 3 Po at 2.72 to 2.76 Å, and lies 0.4 Å off the site. At a charge of −2, with one unpaired electron and 84% of the atoms' spin on one Ni, it has 1 Br at 2.36 Å and 3 Po at 2.62 to 2.65 Å, where Ga had 1 Br at 2.37 Å and 3 Po at 2.72 to 2.76 Å, and lies 0.3 Å off the site. At a charge of 0, with one unpaired electron and 71% of the atoms' spin on one Ni, it has 1 Br at 2.26 Å and 3 Po at 2.58 to 2.67 Å, where Ga had 1 Br at 2.37 Å and 3 Po at 2.72 to 2.76 Å, and lies 0.4 Å off the site. At a charge of +1, with two unpaired electrons and 60% of the atoms' spin on one Ni, it has 2 Br at 2.31 to 2.49 Å and 3 Po at 2.69 to 2.76 Å, where Ga had 1 Br at 2.37 Å and 3 Po at 2.72 to 2.76 Å, and lies 0.6 Å off the site, and one Br atom has moved 1.1 Å towards the defect's site.", "At a charge of 0 the defect can capture an electron from the conduction-band bottom, which frees 1.48 eV. The atoms then move, by 7.6 amu^½ Å in mass-weighted distance, and give 0.42 eV to phonons, so the emission peaks at 1.06 eV. Of that relaxation, 0.09 eV is the correction for the cell's size, mostly for the ions' polarisation beyond it. The motion and its forces are only those within the cell. By the forces that set off that motion, the phonons' mean energy is 14 meV, and so the Huang–Rhys factor is 30. That makes the band 0.18 eV wide at half its height in the cold, and 0.35 eV at 300 K. The two states' parabolas cross 0.67 eV up, which is the classical barrier to capture without light. Any error in HSE06's gap passes into these energies. Stiff modes rule the phonons' mean energy, so the Huang–Rhys factor is a lower bound. This isn't the light of a transition within Ni's own d or f shells, which wasn't calculated. In our tests in GaN, this method's emission peaks were 0.15 to 0.9 eV too low.", "Where Ni has a partly filled d or f shell, its levels are less sure, since r²SCAN misplaces such a shell. The spin isn't settled, since with no unpaired electrons the charge of +1 lies only about 0.04 eV higher than with two; and with three unpaired electrons the charge of 0 lies only about 0.03 eV higher than with one. At a charge of −3 a state with two unpaired electrons lay lowest in PBEsol, but had some of its charge in a band. So the one that was kept, with no unpaired electrons, may be an excited state, and that charge more stable than it seems. That near the conduction-band bottom, and at so high a charge, (−1/−2) may not lie in the gap at all, given the error of the correction for the cell's size.", "With the Fermi level at the valence-band top, the formation energy is 2.61 eV at a charge of +3. By these runs that charge is never stable, and in a larger cell the defect may not keep it.", "At a charge of +2 and −3, where it isn't stable, the last carriers may be the band's own, which only so small a cell holds near the defect. The level (+1/0) lies inside r²SCAN's own valence band, and would leave the gap if it moved with that edge to HSE06's. The level (−1/−2) lies inside r²SCAN's own conduction band, and would leave the gap if it moved with that edge to HSE06's. Only the nearest neighbours are listed, so longer bonds may be left out.", "The remaining notes are on the crystal's structure and ground state.", "The crystal lies 20 meV per atom above another structure of this formula, one built by analogy with a form of GaTeCl, in space group Pnnm."]}, "run_times": {"this_property": ["Our DFT code, r²SCAN single point (12 atoms, 30 k-points): 18 s on 4 vCPUs (Intel Xeon).", "Our DFT code, r²SCAN single point (12 atoms, 5×5×5 k-mesh): 14 s on 16 vCPUs (Intel Xeon).", "Our DFT code, r²SCAN single point with band energies (12 atoms, 30 k-points, bands at 85 k-points): 25 s on 16 vCPUs (Intel Xeon).", "Our DFT code, r²SCAN single point with band energies, 3 runs (12 atoms): from 23 s (30 k-points, bands at 10 k-points) to 44 s (48 k-points, bands at 4 k-points) on 4 vCPUs (Intel Xeon), summing to 1.7 min.", "Our DFT code, HSE06 single point with band energies (12 atoms, 30 k-points, bands at 2 k-points): 3.3 min on 16 vCPUs (Intel Xeon).", "Our DFT code, r²SCAN DFPT Γ-point phonons, permittivity and Born charges with their ground state (12 atoms, 36 k-points, 360-point k-mesh for the field's response in a reduced basis): 26 min on 16 vCPUs (Intel Xeon).", "pydefect, finite-size charge corrections, 44 runs: 1 to 3 s each on 4 vCPUs, summing to 98 s.", "Its runs, timed or not, include those on the perfect crystal, and any on an element, but not those behind its hull of competing phases."]}}